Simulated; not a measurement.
{"formula": "HgBeTe2", "space_group": "I-42d", "property": "point defect", "of": {"defect": "I on Te's site"}, "method": {"name": "HSE06 supercell at one k-point, with the atoms held where r²SCAN+rVV10 left them after a search in PBEsol, and corrected for its size", "program": "VASP 6.6.1, with our DFT code for the band gap and the permittivities, and pydefect 0.10.1 for the correction", "known_error": "Twenty donors' levels were 0.13 eV from measured ones on average, but the eight deeper than 0.1 eV were 0.3 off and the worst 1.2."}, "notes": ["Charges from +1 to −1 were calculated, in a supercell of 48 atoms whose images lie 11.3 Å apart. There, at one mean-value k-point, away from Γ, VASP relaxed eleven defect structures with PBEsol, and then, with r²SCAN+rVV10, the best at each charge that the defect held. A relaxation stops, often at its first step in the second functional, once it is predicted to gain under 4 meV more in the first or 8 meV in the second, and that gain is counted. One that runs out of steps may have up to 50 meV left. The size correction (after Kumagai and Oba) uses a static permittivity of 14.5 to 15.0 by axis.", "Only the nearest neighbours are listed, so longer bonds may be left out.", "The remaining notes are on the crystal's structure and ground state.", "The gap in r²SCAN+rVV10 is typically 20 to 30% too narrow, by our tests.", "With spin–orbit coupling a gap in r²SCAN+rVV10 is usually too narrow, so it needn't be nearer the real one than the gap without."], "caution": "Some of these results are doubtful; see the notes after them.", "values": {"host_band_gap_eV": 1.91, "stable_charges": [1, -1], "further_charges_may_be_stable": true, "transition_levels": [{"charges": "+1/-1", "above_valence_band_eV": 1.86, "below_conduction_band_eV": 0.04}]}, "structure": {"cell": {"a": 6.127, "c": 11.804}, "sites": [["Hg", "4a", 0, 0, 0], ["Be", "4b", 0, 0, 0.5], ["Te", "8d", 0.3021, 0.25, 0.125]], "relaxed_in": "r²SCAN+rVV10", "starting_structure": "a calculated one from the Alexandria database"}, "ground_state": {"method": "r²SCAN+rVV10", "program": "our DFT code", "energy_above_hull_meV_per_atom": 13, "magnetic_order": "none"}, "notes_on_the_results": {"notes": ["VASP then ran HSE06 on three of the defect's structures and on the perfect cell, with the atoms held. Those are the states that were stable in r²SCAN or might become so, and the hybrid hasn't tested any other charge. The valence-band top is the perfect cell's highest level, moved by r²SCAN's step from its k-point to the true top, and the gap of 1.9 eV is HSE06's by our DFT code. These values leave out spin–orbit coupling, which narrows the ground state's gap by 0.27 eV.", "As the Fermi level rises through the gap, the defect's charge goes from +1 to −1. (+1/−1) lies 1.86 eV above the valence-band top and 0.04 eV below the conduction-band bottom. It takes more than one electron at once, but there the charge 0 lies 0.00 eV higher, so near that a negative U isn't shown.", "Counting from the valence-band top, the study from r²SCAN+rVV10's energies, in the same gap, has (+1/−1) at 1.72 eV.", "At a charge of +1, it has 2 Be at 2.54 Å and 2 Hg at 3.20 to 3.25 Å, where Te had 2 Be at 2.45 Å and 2 Hg at 2.82 Å. At a charge of −1, it has 2 Be at 2.47 Å and 2 Hg at 3.14 to 3.20 Å, where Te had 2 Be at 2.45 Å and 2 Hg at 2.82 Å, and lies 0.9 Å off the site, and one Hg atom has moved 0.9 Å towards the defect's site.", "At a charge of −1 the extra electrons spread widely from each of the search's usual starting structures that settled in PBEsol, whose conduction band lies too low. So four distorted starting structures were relaxed again at a k-point where that band lies 0.24 eV higher. The lowest structure that kept those electrons localised was relaxed in r²SCAN+rVV10 at the usual k-point, and kept them there too.", "The level (+1/−1) lies so near the conduction-band bottom that the charge −1 may not be stable."]}, "run_times": {"this_property": ["Our DFT code, r²SCAN single point, 2 runs (8 atoms): 9 s (75 k-points) and 15 s (200 k-points) on 4 vCPUs (AMD EPYC).", "Our DFT code, r²SCAN single point with band energies, 3 runs (8 atoms): from 8 s (5×5×5 k-mesh, bands at 4 k-points) to 14 s (75 k-points, bands at 19 k-points) on 4 vCPUs (AMD EPYC), summing to 36 s.", "Our DFT code, HSE06 single point with band energies (8 atoms, 75 k-points, bands at 3 k-points): 49 s on 16 vCPUs (AMD EPYC).", "Our DFT code, r²SCAN DFPT Γ-point phonons, permittivity and Born charges with their ground state (8 atoms, 5×5×5 k-mesh, 7×7×7 k-mesh for the density and further k-points of its own for the field's response): 84 s on 16 vCPUs (AMD EPYC).", "pydefect, finite-size charge corrections, 14 runs: 2 to 3 s each on 4 vCPUs, summing to 29 s.", "Its runs, timed or not, include those on the perfect crystal, and the semilocal search for the defect's structures."]}}